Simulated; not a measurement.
{"case": "N in place of Si at the interface of CoSi₂(001) on Si(001), sevenfold", "method": "The results below are calculated by density functional theory, and not measured. Each follows the name of its functional. The learned potential PET-MAD relaxed 220 starting structures. From its lowest, undistorted sites, forms found in other regions and displacements of the best, r²SCAN in our DFT code (PAW, 500 eV, Gaussian smearing of 0.1 eV) relaxed 37 to 0.02 eV/Å on a shifted 3×3 k-mesh, and gave the listed sites' values on 6×6. The slab has a dipole correction. Its two ends are held, at the distance that PET-MAD's relaxation or else the clean cell gave, unless r²SCAN's stress across it was over 0.3 GPa and so reset that. HSE06, also in our DFT code, ran on the whole cell at r²SCAN's structures. Its value is its difference from r²SCAN on 3×3, added to r²SCAN's. Taking that on 2×2 instead moves the energies and shifts that are given by up to 0.10 eV. For 4 of HSE06's sites our DFT code warned that a state with a gap or unpaired electrons might lie lower, which wasn't pursued. Band edges are the bulk crystal's in the same functional, placed in the cell by the potential at its atoms. For the lower density, only each region's lowest site, and any undistorted rival of a distorted one, were relaxed again by r²SCAN in a wider cell, with spin where they had it and values on 3×3. The meshes leave a change of under about 0.03 eV between the densities unresolved. A site has spin only where a moment is given. Nothing has spin–orbit coupling.", "check_against_measurements": "This method failed its check against measurements: r²SCAN missed 14 segregation and partition energies at silicides and germanides by 0.46 eV (root mean square), against 0.28 eV for guessing zero, though nearly all of those rest on one study each and about half weren't at equilibrium. Its shifts at the lowest site missed 22 measured changes in the effective barrier, mostly at unknown densities of dopant, by 0.26 eV, against 0.29 eV for guessing no change, and had the right sign for only 11 of the 15 that were 0.1 eV or more. No measurement tested the segregation energy from the semiconductor's interior, which site is lowest, the barriers themselves, or any value in HSE06 or at the lower density.", "numerical_checks": "In 24 cases at contacts, r²SCAN single points in VASP came within 0.08 eV of our DFT code's for one segregation energy each and any shift, and a finer k-mesh moved those by up to 0.04 eV. A longer search found no lower site for that energy but for a form of Se in Si that only a dense sheet can take. A slab thinner by a fifth moved four dopants' energies at one contact by up to 0.07 eV from the semiconductor's interior and 0.13 eV from the metal's.", "limits": "This is one ordered interface at 0 K, with one dopant atom in each cell. It has no steps, dislocations, vacancies, clusters or second phases, which can dominate a real sample, and nothing tests whether so much of the dopant would dissolve.", "interface": "Calculated figures here are r²SCAN's, unless another method is named. CoSi₂ (fluorite type, space group Fm-3m, with a = 5.32 Å before straining) is laid with its (001) face on Si(001), and its [1 0 0] direction along the semiconductor's [1 0 0]. The semiconductor has r²SCAN's own lattice, and the contact is strained to fit it, by +2.4% both along that direction and across it. That leaves it under a mean tension of 3.8 GPa, which a relaxed film lacks. That stress lowers a dopant's energy inside the contact by about 0.12 eV for each 5 Å³ that it adds, and does the opposite for one that shrinks the crystal. The Si ends in a plane of 4 Si, with 2 bonds between those atoms. The next plane has 4 Co, and the one over it 8 Si. The bonds from the semiconductor to the contact, up to 1.2 times the sum of the covalent radii, are 12 Si–Co of 2.31 to 2.33 Å and 4 Si–Si of 2.48 Å. Each Co atom at the interface has seven Si neighbours. The slab has 30 Å of the semiconductor under 14 Å of the contact. The contact's far face is held on the strained crystal's sites, and is bare. Hydrogen closes every bond of the semiconductor's far face. The learned potential PET-MAD searched over where each crystal ends and how the two lie, with single atoms of Co and Si added or removed, and r²SCAN relaxed 10 of its lowest structures. This one was picked for its whole plane of sevenfold Co, and lay about 0.1 J/m² over the lowest. Short anneals with that potential then found no lower arrangement of the same atoms. The search may have missed a lower structure, and kept only abrupt ones, so any mixing or further reaction of the two crystals is left out. The structure wasn't compared with a measured one.", "definitions": "The segregation energy is that of the cell with N on the lowest site found at the interface, less that with it on the lowest found in one side's interior, both in place of Si. It is negative where the dopant prefers the interface, which reaches from about 3.8 Å under the boundary to 3.8 Å over it. The boundary is the height at which Si, below, meets CoSi₂. The energies in sites count from that lowest site at the interface. Every cell is neutral and has one dopant, so in an interior too the dopants form a sheet. Its carriers can pass to the other side, 1 to 2 nm away, so that reference isn't a bulk crystal's at a set Fermi level. The shift is the doped cell's barrier for electrons less the clean cell's, from the electrostatic potential at the deep atoms of each side, so that it includes any band bending in the first 1 to 2 nm. The barrier for holes changes by as much the other way. A barrier lies between the Fermi level and a band edge of bulk Si, and is negative where the Fermi level is in that band. N was also tried in place of Co or as an interstitial, with DFT only where the potential put that near the lowest. Sites that replace different atoms are compared at the chemical potentials that the crystals Si and CoSi₂ set.", "warnings": ["In r²SCAN the fit leaves CoSi₂ under a mean tension of 3.8 GPa, which can move a misfitting dopant's energy there by tenths of an eV from a relaxed film's.", "Some of these results are doubtful; see the notes after them."], "dopant_density_in_1e14_per_cm2": 1.69, "segregation_energy_eV": {"from the interior of Si": {"r2SCAN": -0.66, "HSE06": null}, "from the interior of CoSi₂": {"r2SCAN": -2.58, "HSE06": -2.93}}, "electron_barrier_shift_eV": {"r2SCAN": -0.01, "HSE06": -0.06}, "lowest_site_at_the_interface": {"relaxed_in": "r2SCAN", "place": "the third atomic layer of Si", "sort": "in place of Si", "height_over_the_boundary_A": -3.5, "neighbours": "3 Si at 1.82 to 1.85 Å", "replaces_atom": 86, "moved_off_that_site_A": 0.5, "largest_move_of_another_atom_A": 0.6}, "partition_energy_eV": {"inside CoSi₂ less inside Si": {"r2SCAN": 1.92, "HSE06": null}}, "barriers_eV": {"r2SCAN": {"clean": {"for electrons": 0.49, "for holes": 0.28}, "doped": {"for electrons": 0.48, "for holes": 0.29}}, "HSE06": {"clean": {"for electrons": 0.68, "for holes": 0.47}, "doped": {"for electrons": 0.62, "for holes": 0.53}}}, "at_a_lower_density_in_r2SCAN": {"dopant_density_in_1e14_per_cm2": 0.84, "segregation_energy_eV": {"from the interior of Si": -0.48, "from the interior of CoSi₂": -2.46}, "electron_barrier_shift_eV": -0.02, "neighbours_at_the_interface": "3 Si at 1.83 to 1.84 Å"}, "over_all_sorts_of_site_in_r2SCAN": {"lowest_sort": {"at the interface": "in place of Co", "inside Si": "as an interstitial", "inside CoSi₂": "in place of Co"}, "segregation_energy_eV": {"from the interior of Si": -2.12, "from the interior of CoSi₂": -1.69}, "electron_barrier_shift_eV": -0.01}, "sites": [{"relaxed_in": "r2SCAN", "place": "the interior of Si", "sort": "as an interstitial", "height_over_the_boundary_A": -16.8, "neighbours": "3 Si at 1.71 to 1.76 Å", "largest_move_of_another_atom_A": 0.7, "counts_as_the_interface": false, "energy_eV": {"r2SCAN": 0.51}, "raises_the_upper_ends_levels_against_the_lowers_by_eV": {"r2SCAN": 0.33}}, {"relaxed_in": "r2SCAN", "place": "the interior of Si", "sort": "in place of Si", "height_over_the_boundary_A": -16.8, "neighbours": "4 Si at 2.02 to 2.03 Å", "replaces_atom": 43, "counts_as_the_interface": false, "energy_eV": {"r2SCAN": 0.67}, "raises_the_upper_ends_levels_against_the_lowers_by_eV": {"r2SCAN": 0.18}}, {"relaxed_in": "r2SCAN", "place": "the interior of Si", "sort": "as an interstitial", "height_over_the_boundary_A": -15.9, "neighbours": "2 Si at 1.63 Å", "counts_as_the_interface": false, "energy_eV": {"r2SCAN": 0.62}, "raises_the_upper_ends_levels_against_the_lowers_by_eV": {"r2SCAN": -0.29}}, {"relaxed_in": "r2SCAN", "place": "the interior of Si", "sort": "in place of Si", "height_over_the_boundary_A": -14.4, "neighbours": "3 Si at 1.82 to 1.86 Å", "replaces_atom": 45, "moved_off_that_site_A": 0.5, "moment_muB": {"r2SCAN": 1.0}, "counts_as_the_interface": false, "energy_eV": {"r2SCAN": 0.66, "HSE06": null}}, {"relaxed_in": "r2SCAN", "place": "the seventh atomic layer of Si", "sort": "in place of Si", "height_over_the_boundary_A": -8.6, "neighbours": "4 Si at 2.02 to 2.03 Å", "replaces_atom": 49, "counts_as_the_interface": false, "energy_eV": {"r2SCAN": 0.61}, "raises_the_upper_ends_levels_against_the_lowers_by_eV": {"r2SCAN": 0.2}}, {"relaxed_in": "r2SCAN", "place": "the third atomic layer of Si", "sort": "in place of Si", "height_over_the_boundary_A": -3.5, "neighbours": "3 Si at 1.82 to 1.85 Å", "replaces_atom": 86, "moved_off_that_site_A": 0.5, "largest_move_of_another_atom_A": 0.6, "counts_as_the_interface": true, "energy_eV": {"r2SCAN": 0.0, "HSE06": 0.0}, "electron_barrier_shift_eV": {"r2SCAN": -0.01, "HSE06": -0.06}}, {"relaxed_in": "r2SCAN", "place": "the third atomic layer of Si", "sort": "in place of Si", "height_over_the_boundary_A": -3.1, "neighbours": "4 Si at 1.97 to 2.05 Å", "replaces_atom": 86, "counts_as_the_interface": true, "energy_eV": {"r2SCAN": 0.39}, "electron_barrier_shift_eV": {"r2SCAN": -0.1}}, {"relaxed_in": "r2SCAN", "place": "the first atomic layer of Si", "sort": "in place of Si", "height_over_the_boundary_A": -1.0, "neighbours": "2 Si at 1.73 to 1.76 Å and 1 Co at 1.88 Å", "replaces_atom": 88, "moved_off_that_site_A": 0.9, "largest_move_of_another_atom_A": 0.7, "counts_as_the_interface": true, "energy_eV": {"r2SCAN": 0.33}, "electron_barrier_shift_eV": {"r2SCAN": 0.08}}, {"relaxed_in": "r2SCAN", "place": "the first atomic layer of Si", "sort": "in place of Si", "height_over_the_boundary_A": -0.9, "neighbours": "3 Si at 1.84 to 1.87 Å and 1 Co at 2.07 Å", "replaces_atom": 88, "moved_off_that_site_A": 0.6, "counts_as_the_interface": true, "energy_eV": {"r2SCAN": 0.13, "HSE06": -0.01}, "electron_barrier_shift_eV": {"r2SCAN": 0.03, "HSE06": 0.02}}, {"relaxed_in": "r2SCAN", "place": "the interface", "sort": "in place of Co", "height_over_the_boundary_A": 1.3, "neighbours": "3 Si at 1.74 to 1.86 Å and 1 Co at 2.20 Å", "replaces_atom": 101, "moved_off_that_site_A": 1.5, "counts_as_the_interface": true, "energy_eV": {"r2SCAN": -1.61, "HSE06": -1.97}, "electron_barrier_shift_eV": {"r2SCAN": -0.01, "HSE06": -0.04}}, {"relaxed_in": "r2SCAN", "place": "the interior of CoSi₂", "sort": "in place of Co", "height_over_the_boundary_A": 8.1, "neighbours": "3 Si at 1.81 to 1.86 Å", "replaces_atom": 131, "moved_off_that_site_A": 0.9, "counts_as_the_interface": false, "energy_eV": {"r2SCAN": 0.18}}, {"relaxed_in": "r2SCAN", "place": "the interior of CoSi₂", "sort": "in place of Co", "height_over_the_boundary_A": 8.3, "neighbours": "4 Si at 1.90 to 1.93 Å", "replaces_atom": 131, "moved_off_that_site_A": 1.0, "counts_as_the_interface": false, "energy_eV": {"r2SCAN": 0.07}}, {"relaxed_in": "r2SCAN", "place": "the interior of CoSi₂", "sort": "in place of Si", "height_over_the_boundary_A": 9.7, "neighbours": "2 Co at 1.74 to 1.75 Å and 1 Si at 1.86 Å", "replaces_atom": 149, "moved_off_that_site_A": 1.1, "counts_as_the_interface": false, "energy_eV": {"r2SCAN": 2.58, "HSE06": 2.93}}, {"relaxed_in": "r2SCAN", "place": "the interior of CoSi₂", "sort": "in place of Si", "height_over_the_boundary_A": 10.2, "neighbours": "4 Co at 1.80 to 1.95 Å and 1 Si at 2.00 Å", "replaces_atom": 149, "moved_off_that_site_A": 0.6, "largest_move_of_another_atom_A": 1.0, "counts_as_the_interface": false, "energy_eV": {"r2SCAN": 2.71}}], "change_in_an_electrons_potential_energy": {"about": "In r²SCAN, with the dopant on that lowest site: the median over the other atoms in slices of 4 Å, against the deep atoms of Si.", "height_over_the_boundary_A": [-30, -26, -22, -18, -14, -10, -6, -2, 2, 6, 10, 14], "eV": [0.0, 0.0, 0.0, 0.0, 0.0, 0.01, 0.02, 0.03, 0.0, 0.01, 0.01, 0.01]}, "why_null": ["For HSE06's segregation energy from Si, HSE06's partition energy and an energy in sites: a run gave no sound result."], "structures": {"about": "Cartesian positions in Å, both relaxed in r²SCAN. The doped one has the lowest site at the interface, and began from PET-MAD's relaxed structure. Atoms count from 1.", "cell": [[7.6993, 0.0, 0.0], [0.0, 7.6993, 0.0], [0.0, 0.0, 59.48]], "boundary_z": 38.18, "held_atoms": [1, 2, 9, 10, 17, 18, 25, 26, 33, 34, 35, 36, 37, 38, 39, 40, 146, 147, 148, 154, 155, 156, 162, 163, 164, 170, 171, 172], "clean": ["Si 1.599 5.771 7.873", "Si 1.946 7.696 9.159", "Si 3.868 3.846 10.517", "Si 3.832 5.771 11.877", "Si 5.757 1.921 13.237", "Si 5.760 3.846 14.598", "Si 7.685 7.695 15.959", "Si 7.686 1.921 17.321", "Si 1.598 1.921 7.873", "Si 1.947 3.846 9.159", "Si 3.867 7.696 10.517", "Si 3.832 1.921 11.877", "Si 5.757 5.771 13.238", "Si 5.760 7.696 14.598", "Si 7.686 3.845 15.959", "Si 7.686 5.770 17.320", "Si 5.449 5.771 7.873", "Si 5.796 7.695 9.159", "Si 0.018 3.846 10.518", "Si 7.681 5.771 11.877", "Si 1.907 1.921 13.237", "Si 1.911 3.846 14.598", "Si 3.836 7.695 15.959", "Si 3.837 1.921 17.321", "Si 5.449 1.921 7.873", "Si 5.797 3.846 9.158", "Si 0.018 7.695 10.518", "Si 7.681 1.921 11.877", "Si 1.907 5.771 13.238", "Si 1.911 7.696 14.598", "Si 3.836 3.845 15.959", "Si 3.837 5.770 17.320", "H 0.125 5.770 7.671", "H 2.165 5.771 6.500", "H 2.165 1.922 6.500", "H 0.125 1.922 7.671", "H 3.975 5.770 7.671", "H 6.015 5.771 6.500", "H 3.975 1.921 7.671", "H 6.015 1.921 6.500", "Si 1.912 5.770 18.681", "Si 1.913 7.694 20.043", "Si 3.838 3.846 21.404", "Si 3.840 5.770 22.767", "Si 5.765 1.920 24.123", "Si 5.766 3.842 25.487", "Si 7.691 7.698 26.848", "Si 7.692 1.920 28.217", "Si 1.918 5.770 29.559", "Si 1.920 7.683 30.931", "Si 3.845 3.857 32.292", "Si 1.912 1.920 18.682", "Si 1.913 3.846 20.042", "Si 3.838 7.694 21.404", "Si 3.840 1.920 22.763", "Si 5.765 5.770 24.129", "Si 5.766 7.697 25.487", "Si 7.691 3.841 26.848", "Si 7.692 5.770 28.201", "Si 1.918 1.920 29.581", "Si 1.920 3.857 30.931", "Si 3.845 7.683 32.292", "Si 5.762 5.770 18.681", "Si 5.763 7.694 20.043", "Si 7.688 3.846 21.404", "Si 7.689 5.770 22.767", "Si 1.915 1.920 24.123", "Si 1.916 3.842 25.487", "Si 3.841 7.699 26.848", "Si 3.843 1.920 28.217", "Si 5.768 5.770 29.559", "Si 5.769 7.682 30.931", "Si 7.694 3.857 32.292", "Si 5.762 1.921 18.682", "Si 5.763 3.846 20.043", "Si 7.688 7.694 21.404", "Si 7.689 1.920 22.763", "Si 1.915 5.770 24.128", "Si 1.916 7.697 25.487", "Si 3.842 3.841 26.848", "Si 3.843 5.770 28.201", "Si 5.768 1.920 29.581", "Si 5.769 3.857 30.931", "Si 7.694 7.683 32.292", "Si 3.846 5.770 33.680", "Si 5.771 1.920 34.978", "Si 5.773 3.821 36.381", "Si 7.698 0.709 37.637", "Si 3.846 1.920 33.625", "Si 5.771 5.770 35.058", "Si 5.773 0.019 36.381", "Si 7.698 3.131 37.637", "Si 7.696 5.770 33.680", "Si 1.921 1.920 34.978", "Si 1.923 3.821 36.381", "Si 3.848 0.709 37.637", "Si 7.696 1.920 33.625", "Si 1.921 5.770 35.058", "Si 1.923 0.019 36.381", "Si 3.848 3.131 37.637", "Co 5.773 3.785 38.724", "Si 7.698 3.821 40.020", "Si 5.776 5.769 39.961", "Co 3.849 1.920 41.366", "Si 5.774 1.919 42.620", "Si 3.850 3.871 42.597", "Co 1.926 7.679 43.889", "Co 5.773 0.054 38.724", "Si 7.698 0.018 40.020", "Si 5.774 1.920 40.096", "Co 3.851 5.769 41.255", "Si 5.775 5.769 42.556", "Si 3.850 7.667 42.597", "Co 1.926 3.858 43.888", "Co 1.924 3.786 38.724", "Si 3.849 3.821 40.020", "Si 1.926 5.769 39.961", "Co 7.699 1.919 41.366", "Si 1.925 1.919 42.620", "Si 7.700 3.871 42.597", "Co 5.775 7.679 43.889", "Co 1.924 0.054 38.724", "Si 3.849 0.018 40.020", "Si 1.925 1.920 40.096", "Co 7.700 5.769 41.256", "Si 1.926 5.769 42.556", "Si 7.700 7.667 42.597", "Co 5.775 3.858 43.888", "Si 3.850 -0.003 45.192", "Si 1.925 1.919 45.200", "Co 7.700 5.769 46.493", "Si 3.850 3.841 45.192", "Si 1.925 5.769 45.202", "Co 7.700 1.919 46.500", "Si 7.700 -0.003 45.192", "Si 5.775 1.919 45.200", "Co 3.850 5.769 46.493", "Si 7.700 3.841 45.192", "Si 5.775 5.769 45.202", "Co 3.850 1.919 46.500", "Si 1.925 5.768 47.794", "Si 7.699 7.688 47.800", "Co 5.775 3.844 49.102", "Si 7.699 3.842 50.396", "Si 5.774 5.768 50.394", "Co 3.849 1.918 51.686", "Si 5.774 1.919 52.980", "Si 3.849 3.843 52.980", "Si 1.925 1.919 47.794", "Si 7.699 3.849 47.800", "Co 5.775 7.693 49.102", "Si 7.699 7.694 50.396", "Si 5.774 1.919 50.393", "Co 3.849 5.768 51.686", "Si 5.774 5.768 52.980", "Si 3.849 7.693 52.980", "Si 5.775 5.768 47.794", "Si 3.850 7.688 47.800", "Co 1.925 3.844 49.102", "Si 3.850 3.842 50.396", "Si 1.924 5.768 50.394", "Co 0.000 1.918 51.686", "Si 1.924 1.919 52.980", "Si 0.000 3.843 52.980", "Si 5.775 1.919 47.795", "Si 3.850 3.849 47.800", "Co 1.925 7.693 49.102", "Si 3.850 7.694 50.396", "Si 1.924 1.919 50.393", "Co 0.000 5.768 51.686", "Si 1.924 5.768 52.980", "Si 0.000 7.693 52.980"], "doped": ["Si 1.599 5.771 8.050", "Si 1.946 7.696 9.335", "Si 3.868 3.842 10.696", "Si 3.832 5.766 12.056", "Si 5.757 1.913 13.419", "Si 5.760 3.837 14.781", "Si 7.686 7.683 16.143", "Si 7.686 1.908 17.504", "Si 1.598 1.921 8.050", "Si 1.947 3.846 9.336", "Si 3.867 7.692 10.695", "Si 3.832 1.916 12.057", "Si 5.757 5.763 13.419", "Si 5.760 7.686 14.782", "Si 7.686 3.834 16.142", "Si 7.687 5.757 17.506", "Si 5.449 5.771 8.050", "Si 5.796 7.695 9.335", "Si 0.018 3.842 10.696", "Si 7.681 5.766 12.057", "Si 1.907 1.913 13.418", "Si 1.910 3.837 14.779", "Si 3.834 7.683 16.143", "Si 3.835 1.908 17.505", "Si 5.449 1.921 8.050", "Si 5.797 3.846 9.335", "Si 0.017 7.692 10.696", "Si 7.681 1.916 12.057", "Si 1.907 5.763 13.418", "Si 1.910 7.686 14.780", "Si 3.835 3.834 16.142", "Si 3.834 5.757 17.506", "H 0.125 5.770 7.848", "H 2.165 5.771 6.677", "H 2.165 1.922 6.677", "H 0.125 1.922 7.848", "H 3.975 5.770 7.848", "H 6.015 5.771 6.677", "H 3.975 1.921 7.848", "H 6.015 1.921 6.677", "Si 1.911 5.753 18.871", "Si 1.912 7.679 20.232", "Si 3.841 3.824 21.594", "Si 3.841 5.751 22.952", "Si 5.763 1.891 24.335", "Si 5.763 3.827 25.686", "Si 7.708 7.661 27.050", "Si 7.697 1.898 28.393", "Si 1.915 5.705 29.857", "Si 1.916 7.698 31.148", "Si 3.931 3.770 32.522", "Si 1.911 1.905 18.868", "Si 1.912 3.826 20.235", "Si 3.840 7.676 21.591", "Si 3.845 1.897 22.957", "Si 5.763 5.748 24.320", "Si 5.763 7.659 25.703", "Si 7.701 3.821 27.035", "Si 7.724 5.732 28.416", "Si 1.915 1.896 29.766", "Si 1.916 3.739 31.238", "Si 3.878 7.691 32.456", "Si 5.761 5.754 18.865", "Si 5.762 7.678 20.226", "Si 7.683 3.824 21.594", "Si 7.684 5.751 22.952", "Si 1.913 1.896 24.306", "Si 1.914 3.820 25.662", "Si 3.820 7.661 27.050", "Si 3.832 1.898 28.393", "Si 5.765 5.746 29.705", "Si 5.766 7.655 31.063", "Si 7.601 3.770 32.522", "Si 5.761 1.905 18.865", "Si 5.762 3.828 20.227", "Si 7.684 7.676 21.591", "Si 7.680 1.897 22.957", "Si 1.913 5.748 24.307", "Si 1.914 7.672 25.667", "Si 3.826 3.821 27.035", "Si 3.804 5.732 28.416", "Si 5.765 1.899 29.735", "Si 5.765 3.843 31.065", "Si 7.654 7.691 32.455", "Si 3.855 5.756 33.787", "N 5.767 1.621 34.766", "Si 5.769 4.419 36.834", "Si 7.666 0.821 37.572", "Si 4.153 1.845 33.896", "Si 5.767 5.971 35.129", "Si 5.768 0.402 36.119", "Si 7.637 3.216 37.634", "Si 7.678 5.756 33.787", "Si 1.918 1.964 35.021", "Si 1.919 3.862 36.433", "Si 3.871 0.821 37.572", "Si 7.381 1.845 33.896", "Si 1.917 5.801 35.129", "Si 1.918 0.080 36.397", "Si 3.900 3.216 37.634", "Co 5.769 3.940 38.940", "Si 7.763 3.830 40.051", "Si 5.772 5.941 39.965", "Co 3.837 1.914 41.362", "Si 5.771 1.932 42.616", "Si 3.848 3.880 42.600", "Co 1.923 7.688 43.890", "Co 5.770 0.140 38.674", "Si 7.704 0.041 39.978", "Si 5.770 1.935 40.080", "Co 3.848 5.797 41.254", "Si 5.772 5.785 42.566", "Si 3.849 7.681 42.605", "Co 1.922 3.870 43.886", "Co 1.919 3.805 38.723", "Si 3.775 3.828 40.051", "Si 1.921 5.799 39.934", "Co 7.704 1.915 41.362", "Si 1.921 1.924 42.622", "Si 7.696 3.881 42.600", "Co 5.772 7.697 43.894", "Co 1.920 0.078 38.680", "Si 3.836 0.041 39.978", "Si 1.921 1.920 40.077", "Co 7.695 5.799 41.255", "Si 1.922 5.784 42.556", "Si 7.695 7.682 42.606", "Co 5.772 3.872 43.888", "Si 3.844 0.003 45.194", "Si 1.923 1.929 45.200", "Co 7.697 5.776 46.497", "Si 3.845 3.852 45.191", "Si 1.923 5.778 45.204", "Co 7.696 1.928 46.499", "Si 7.700 0.003 45.194", "Si 5.773 1.936 45.198", "Co 3.848 5.776 46.497", "Si 7.699 3.852 45.191", "Si 5.773 5.784 45.201", "Co 3.849 1.928 46.499", "Si 1.923 5.773 47.796", "Si 7.697 7.698 47.801", "Co 5.773 3.849 49.101", "Si 7.700 3.843 50.396", "Si 5.774 5.773 50.395", "Co 3.849 1.918 51.686", "Si 5.774 1.919 52.980", "Si 3.850 3.843 52.980", "Si 1.923 1.923 47.795", "Si 7.697 3.855 47.802", "Co 5.773 7.698 49.100", "Si 7.700 7.695 50.395", "Si 5.774 1.923 50.395", "Co 3.849 5.768 51.686", "Si 5.774 5.768 52.980", "Si 3.850 7.693 52.980", "Si 5.773 5.774 47.798", "Si 3.849 7.698 47.801", "Co 1.924 3.848 49.099", "Si 3.847 3.843 50.396", "Si 1.924 5.772 50.395", "Co 0.000 1.918 51.686", "Si 1.924 1.919 52.980", "Si 0.000 3.843 52.980", "Si 5.773 1.926 47.797", "Si 3.850 3.855 47.802", "Co 1.924 7.698 49.099", "Si 3.847 7.695 50.395", "Si 1.924 1.923 50.395", "Co 0.000 5.768 51.686", "Si 1.924 5.768 52.980", "Si 0.000 7.693 52.980"]}, "notes_on_the_results": {"warnings": ["At the interface r²SCAN puts N 1.61 eV lower in place of Co, so the main values aren't those of its lowest site.", "Inside Si, r²SCAN puts N 0.16 eV lower as an interstitial, so the main value from there isn't counted from its lowest site.", "In r²SCAN the segregation energy from Si changes by +0.18 eV at the lower density, so the main value isn't a lone dopant's.", "Inside CoSi₂, r²SCAN puts N 2.51 eV lower in place of Co, so the main value from there isn't counted from its lowest site."]}, "run_times": ["r²SCAN relaxation in our DFT code, 61 runs (172 to 344 atoms): 140 to 752 s each on 16 vCPUs (AMD EPYC, Intel Xeon).", "search of the dopant's sites with the learned potential PET-MAD (172 atoms): 808 s on 16 vCPUs (AMD EPYC).", "r²SCAN single point in our DFT code, 41 runs (2 to 344 atoms): 3 to 914 s each on 16 vCPUs (AMD EPYC).", "run in our DFT code that needed a larger machine, 3 runs (172 to 344 atoms): 458 to 760 s each on 32 vCPUs (AMD EPYC).", "r²SCAN single point in our DFT code, 2 runs (172 to 344 atoms): 608 to 901 s each on 60 vCPUs (Intel Xeon).", "HSE06 single point in our DFT code, 6 runs (172 atoms): 296 to 370 s each on 32 vCPUs (AMD EPYC).", "HSE06 single point in our DFT code, 6 runs (2 to 172 atoms): 7 to 297 s each on 16 vCPUs (AMD EPYC).", "run in our DFT code that needed a larger machine, 2 runs (172 atoms): 683 to 1,148 s each on 60 vCPUs (Intel Xeon).", "HSE06 single point in our DFT code (3 atoms): 41 s on 16 vCPUs (AMD EPYC).", "HSE06 single point in our DFT code, 3 runs (172 atoms): 2,705 to 25,336 s each on 60 vCPUs (AMD EPYC, Intel Xeon).", "r²SCAN relaxation in our DFT code (344 atoms): 686 s on 32 vCPUs (AMD EPYC).", "r²SCAN band edges of a bulk crystal in our DFT code, 2 runs (2 atoms): 5 s each on 16 vCPUs (AMD EPYC).", "HSE06 single point in our DFT code (172 atoms): 622 s on 60 vCPUs (Intel Xeon).", "HSE06 band edges of a bulk crystal in our DFT code (2 atoms): 7 s on 16 vCPUs (AMD EPYC)."]}